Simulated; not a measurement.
{"formula": "BaFe(BO3)2", "space_group": "P-1", "property": "Bader charges", "method": {"name": "r²SCAN+U (U = 2.5 eV on Fe), with Bader's analysis of the density", "program": "our DFT code", "known_error": "In our tests on over 100 crystals, our DFT code's and VASP's mean charges of an element differed by 0.01 e in the median, and by about 0.3 e at most, in perchlorates, where our DFT code's match a calculation with all the electrons."}, "notes": ["Sites are numbered by element in the order of the structure's list, and are given only where an element's atoms differ by 0.05 e or more.", "A Bader charge is not an oxidation state: in a salt it's usually smaller, and in an alloy it also counts how the atoms share the space.", "Our own script averages the atoms' charges, and gives any maximum of the density on a bond between two like atoms of a non-metal or metalloid to those atoms.", "The remaining notes are on the crystal's structure and ground state.", "In our tests on oxides, the gap in r²SCAN with a U missed measured ones by 0.5 eV on average, and was about as often too wide as too narrow.", "r²SCAN+U can choose the wrong magnetic order, or give one to a crystal that really has none."], "caution": "The crystal's structure or ground state is in some doubt; see the notes after the results.", "structure": {"cell": {"a": 4.835, "b": 4.971, "c": 6.354, "alpha": 91.69, "beta": 111.01, "gamma": 118.51}, "sites": [["Ba", "1a", 0, 0, 0], ["Fe", "1g", 0, 0.5, 0.5], ["B", "2i", 0.4562, 0.2353, 0.6834], ["O", "2i", 0.227, 0.3185, 0.6993], ["O", "2i", 0.2356, 0.5265, 0.3121], ["O", "2i", 0.3978, 0.9462, 0.7082]], "relaxed_in": "r²SCAN+U (U = 2.5 eV on Fe)", "starting_structure": "a calculated one from the Alexandria database"}, "values": {"mean_charges_e": {"Ba": 1.69, "Fe": 2.06, "B": 2.41, "O": -1.43}, "charges_of_unlike_sites_e": {"O1": -1.38, "O2": -1.41, "O3": -1.49}, "mean_basin_volumes_Å3": {"Ba": 24.0, "Fe": 7.0, "B": 1.7, "O": 14.5}}, "ground_state": {"method": "r²SCAN+U", "program": "our DFT code", "energy_above_hull_meV_per_atom": 85, "magnetic_order": "antiferromagnetic", "kind_of_order_is_decided_in_this_method": false}, "notes_on_the_results": {"notes": ["The remaining notes are on the crystal's structure and ground state.", "The crystal's relaxation began in space group R-3 with 10 atoms in the primitive cell, and didn't keep that symmetry.", "The magnetic order is undecided, since the states that were compared may fill their orbitals differently.", "Against the structure on which the magnetic orders were first compared, the lowest one's relaxation strains the crystal by up to 3.3% and shifts atoms by up to 0.12 Å."]}, "run_times": {"this_property": ["Our DFT code, r²SCAN+U single point with Bader charges (20 atoms, 200 k-points, spin-polarised): 69 s on 16 vCPUs (AMD EPYC)."]}}